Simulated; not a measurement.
{"formula": "CsEuS2", "space_group": "P6_3/mmc", "property": "relaxed structure and formation energy", "method": {"name": "r²SCAN+rVV10", "program": "dft"}, "notes": ["A learned potential took the relaxation's first steps, and DFT finished it. No distortion of lower symmetry was looked for, except any that an order of spins or orbitals brings, so the crystal may be unstable against one.", "The hull is built from a list of measured and predicted phases of these elements, in the same method. Most of those were relaxed by a learned potential and then loosely by DFT, which in a few left the potential's cell as it was.", "The states at the Fermi level are averaged over about 0.1 eV.", "r²SCAN can make the volume of a compound of divalent Eu 5% too small. It also binds trivalent Eu too weakly, by about 0.6 eV for each Eu atom beyond its usual error, in our test against measurement."], "caution": "Some of these results are doubtful; see the notes after them.", "structure": {"cell": {"a": 4.201, "c": 15.834}, "sites": [["Cs", "2c", "1/3", "2/3", 0.25], ["Eu", "2a", 0, 0, 0], ["S", "4f", "1/3", "2/3", 0.5917]], "relaxed_in": "r²SCAN+rVV10", "before_relaxation": {"source": "a calculated one from the Materials Project", "space_group": "P6_3/mmc", "cell": {"a": 4.266, "c": 16.027}, "sites": [["Cs", "2c", "1/3", "2/3", 0.25], ["Eu", "2a", 0, 0, 0], ["S", "4f", "1/3", "2/3", 0.592]]}}, "values": {"formation_energy_eV_per_atom": -1.86, "energy_above_hull_meV_per_atom": 28, "cohesive_energy_eV_per_atom": 4.19, "band_gap_eV": 0.0, "states_at_fermi_level_per_eV_per_atom": 0.66, "unenhanced_sommerfeld_coefficient_mJ_per_K2_per_mol_of_atoms": 1.56, "density_g_per_cm3": 4.79, "volume_Å3_per_atom": 30.25, "magnetic_order": "ferromagnetic", "kind_of_order_is_decided_in_this_method": false, "net_moment_μB_per_formula_unit": 6.0, "dimensions_of_bonding": 3, "is_polar": false, "nearest_neighbours_Å": {"Eu–S": 2.83, "Cs–S": 3.49}, "neighbours": {"Cs": "6 S at 3.49 Å [CsS₆ trigonal prism]", "Eu": "6 S at 2.83 Å [EuS₆ octahedron, angles 84 to 96°]", "S": "3 Eu at 2.83 Å and 3 Cs at 3.49 Å"}, "lowest_mixture_of_other_formulas": [{"formula": "CsEu3S4", "space_group": "P6_3/mmc", "share_of_atoms": 0.667, "formation_energy_eV_per_atom": -2.251, "structure_is_by_analogy": true}, {"formula": "Cs2S2", "space_group": "Pbam", "share_of_atoms": 0.333, "formation_energy_eV_per_atom": -1.16, "structure_is_by_analogy": true}], "energy_above_that_mixture_meV_per_atom": 28}, "notes_on_the_results": {"notes": ["Through its 6 S, Eu shares edges with 6 Eu. That count leaves out Cs.", "The formation energy is relative to bcc Cs, distorted bcc Eu (antiferromagnetic in r²SCAN+rVV10) and orthorhombic S₈.", "The Cs₂S₂ in the mixture lies 13 meV per atom below a measured form, which is in space group Immm (COD 1529661).", "Another structure of this formula, one from the Materials Project in space group R-3m, lies 2 meV per atom above the crystal, which counts as a tie, and has nearly the same volume.", "The relaxed crystal is itself among the listed phases, one from the Materials Project, and the Materials Project or the COD lists a sample in its space group.", "Its Eu has a moment of about 6 μB, which marks it as trivalent, or nearly so. The real trivalent ion has no moment in its ground state, since its orbital moment, which is left out here, cancels its spin. r²SCAN+rVV10 also puts its one empty majority-spin 4f level at or just above the Fermi level, which closes any real gap or makes it far too narrow.", "The magnetic order is undecided, since the lowest states are too close to rank with confidence.", "It has no gap, as the valence and conduction bands overlap, by at least 0.33 eV. r²SCAN puts europium's filled 4f states too high, which often closes a gap, and then makes its magnetic order unreliable. In that functional the crystal's electrons nearly fill whole bands, so the real one may well be a semiconductor.", "r²SCAN+rVV10 can choose the wrong magnetic order in a metal."], "on_the_method": {"known_error": "On compounds with a large volume per atom in our tests, it missed measured formation enthalpies by 0.06 eV per atom and volumes by 1.7% on average. Its competing phases and elements may have used any of our builds. Put on one zero, their energies agreed within 0.13 meV per atom in nine of ten, but about one magnetic run in fifty ended in another state."}}, "run_times": {"relaxation_and_ground_state": ["r²SCAN+rVV10 single point, 6 runs (8 atoms, spin-polarised): from 10 s to 17 s (both of those: 98 k-points, light settings) on 4 vCPUs (AMD EPYC), summing to 81 s.", "r²SCAN+rVV10 single point, 16 runs (spin-polarised): from 8 s (8 atoms, 400 k-points, light settings) to 80 s (32 atoms, 144 k-points, light settings) on 16 vCPUs (AMD EPYC), summing to 6.4 min.", "r²SCAN+rVV10 relaxation (8 atoms, 243 k-points, spin-polarised, 5 steps): 10 s on 16 vCPUs (AMD EPYC).", "r²SCAN+rVV10 single point with band energies, 2 runs (8 atoms, 576 k-points, spin-polarised): 12 s (bands at 8 k-points) and 22 s (bands at 108 k-points) on 16 vCPUs (AMD EPYC).", "Together these used 2.0 vCPU-hours."]}}